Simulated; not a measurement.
{"formula": "La2ZnRuO6", "space_group": "R-3", "property": "infrared spectrum", "method": {"name": "r²SCAN, from the harmonic vibrations at Γ and the Born charges, with those charges from Berry phases, and with the electronic permittivity in HSE06", "program": "dft", "known_error": "In our tests of r²SCAN on 200 measured infrared and Raman lines of 41 crystals, half of the frequencies were within 1.6% and nine in ten within 7%, soft ones worst, but no intensity was compared with a measurement; none of those tests was on a magnet."}, "notes": ["In our tests HSE06's electronic permittivity was 5% below the measured one in MnO, and 7 to 25% below PBEsol+U's in four oxides.", "By symmetry, the optical modes are 4Ag + 4Eg, seen in Raman spectra alone; and 5Au + 5Eu, seen in infrared spectra alone.", "Only a few kinds of bond are examined in naming a mode's motion, so it may also stretch others.", "The lines are at their harmonic, transverse frequencies. Stability away from Γ wasn't calculated. Intensities are areas, averaged over directions and for a mole of the formula as it's written. A relative one has the largest as 100, and is null where symmetry forbids the line. Brackets give the direction of the field that is absorbed. Only the main shares of the kinetic energy are given.", "The remaining notes are on the crystal's structure and ground state.", "r²SCAN can choose the wrong magnetic order, or give one to a crystal that really has none."], "caution": "The crystal's structure or ground state is in some doubt; see the notes after the results.", "structure": {"cell": {"a": 5.707, "c": 13.172}, "sites": [["La", "6c", 0, 0, 0.2519], ["Zn", "3a", 0, 0, 0], ["Ru", "3b", 0, 0, 0.5], ["O", "18f", 0.0057, 0.4224, 0.2482]], "relaxed_in": "r²SCAN", "starting_structure": "a calculated one from the Alexandria database"}, "values": {"infrared_active_lines": 10, "strongest_line_cm-1": 369, "its_intensity_km_per_mol": 3324, "total_intensity_km_per_mol": 9879, "highest_polar_longitudinal_frequency_cm-1": 685, "lines": [{"frequency_cm-1": 69, "symmetry": "Eg", "relative_intensity": null, "raman_active": true, "kinetic_energy": "O 69%, La 31%"}, {"frequency_cm-1": 100, "symmetry": "Au (∥ c)", "relative_intensity": 24, "raman_active": false, "kinetic_energy": "La 46%, O 32%, Ru 20%"}, {"frequency_cm-1": 104, "symmetry": "Ag", "relative_intensity": null, "raman_active": true, "kinetic_energy": "La 98%"}, {"frequency_cm-1": 139, "symmetry": "Eu (⊥ c)", "relative_intensity": 16, "raman_active": false, "kinetic_energy": "La 38%, O 28%, Ru 21%"}, {"frequency_cm-1": 173, "symmetry": "Eg", "relative_intensity": null, "raman_active": true, "kinetic_energy": "La 69%, O 31%"}, {"frequency_cm-1": 199, "symmetry": "Au (∥ c)", "relative_intensity": 13, "raman_active": false, "kinetic_energy": "Zn 80%, O 17%"}, {"frequency_cm-1": 205, "symmetry": "Eu (⊥ c)", "relative_intensity": 20, "raman_active": false, "kinetic_energy": "Zn 66%, O 27%"}, {"frequency_cm-1": 264, "symmetry": "Eu (⊥ c)", "relative_intensity": 24, "raman_active": false, "kinetic_energy": "O 71%"}, {"frequency_cm-1": 280, "symmetry": "Au (∥ c)", "relative_intensity": 5, "raman_active": false, "kinetic_energy": "O 48%, Ru 46%"}, {"frequency_cm-1": 310, "symmetry": "Ag", "relative_intensity": null, "raman_active": true, "kinetic_energy": "O 98%"}, {"frequency_cm-1": 326, "symmetry": "Ag", "relative_intensity": null, "raman_active": true, "kinetic_energy": "O 100%"}, {"frequency_cm-1": 369, "symmetry": "Eu (⊥ c)", "relative_intensity": 100, "raman_active": false, "kinetic_energy": "O 64%, Ru 34%"}, {"frequency_cm-1": 398, "symmetry": "Eg", "relative_intensity": null, "raman_active": true, "kinetic_energy": "O 100%"}, {"frequency_cm-1": 422, "symmetry": "Au (∥ c)", "relative_intensity": 2, "raman_active": false, "kinetic_energy": "O 100%"}, {"frequency_cm-1": 432, "symmetry": "Eg", "relative_intensity": null, "raman_active": true, "kinetic_energy": "O 100%", "motion": "stretches Ru–O and Zn–O"}, {"frequency_cm-1": 521, "symmetry": "Au (∥ c)", "relative_intensity": 41, "raman_active": false, "kinetic_energy": "O 85%", "motion": "stretches Ru–O and Zn–O"}, {"frequency_cm-1": 565, "symmetry": "Eu (⊥ c)", "relative_intensity": 54, "raman_active": false, "kinetic_energy": "O 91%", "motion": "stretches Ru–O and Zn–O"}, {"frequency_cm-1": 688, "symmetry": "Ag", "relative_intensity": null, "raman_active": true, "kinetic_energy": "O 100%", "motion": "stretches Ru–O and Zn–O"}]}, "ground_state": {"method": "r²SCAN", "program": "dft", "energy_above_hull_meV_per_atom": 11, "magnetic_order": "ferromagnetic"}, "notes_on_the_results": {"notes": ["The Born charges, as means over directions and each element's atoms, are 4.38 for La, 2.92 for Zn, 3.97 for Ru and −2.61 for O. A line's dipole needn't follow from the mean Born charges, since their principal values run from 2.94 to 4.48 for Ru and from −3.72 to −1.80 for O.", "The remaining notes are on the crystal's structure and ground state.", "Without a U, the gap in r²SCAN of a compound with moments on an open d shell can be several times too narrow.", "The ground state leaves out spin–orbit coupling, which is strong on Ru, and can change or remove the moments, and with them the order and any gap."]}, "run_times": {"this_property": ["r²SCAN finite-difference Γ-point phonons with their ground state (10 atoms, 7×7×7 k-mesh, spin-polarised): 2.2 min on 16 vCPUs (AMD EPYC).", "r²SCAN single point with Berry-phase polarisation, 11 runs (10 atoms, 7×7×7 k-mesh, spin-polarised): 6 to 44 s each on 16 vCPUs, summing to 5.3 min.", "HSE06 single point (10 atoms, 4×4×4 k-mesh, spin-polarised): 22 s on 16 vCPUs (Intel Xeon).", "HSE06 DFPT permittivity and Born charges with their ground state (10 atoms, 4×4×4 k-mesh, further k-points of its own for the field's response, spin-polarised): 3.5 min on 16 vCPUs (AMD EPYC).", "Together these used 3.0 vCPU-hours."]}}